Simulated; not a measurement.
{"formula": "NpCoGe2", "space_group": "Cmcm", "property": "electric field gradients and quadrupole couplings", "method": {"name": "r²SCAN", "program": "dft", "known_error": "In our tests on 74 crystals, none a known magnet or with a U, 83 quadrupole couplings lay typically 10% from the measured ones, but small ones can be far off, and in four salts with nearly degenerate d orbitals Fe's Mössbauer splittings were mostly 1.6 to 3 times too large."}, "notes": ["The gradients are for atoms at rest. Vzz is the tensor's principal value of largest size. A coupling is the size of eQVzz/h, for the isotope's tabulated quadrupole moment Q (Stone, IAEA, INDC(NDS)-0833, 2021). A site's number counts its element's sites in the structure's order.", "Spin–orbit coupling is left out, which can move the gradients at and beside Np. In our tests it moved some heavy elements' by next to nothing, and Bi's in Bi₂Se₃ by over half.", "The gradients are those of the magnetic state, whose order, uneven filling of the orbitals or slight distortion can give a site a gradient or an asymmetry that the structure's symmetry forbids. Where it makes a site's atoms differ, the largest is given. An NQR line leaves out the hyperfine field of that order, which would split it.", "The remaining notes are on the crystal's structure and ground state.", "A partly filled 5f shell has several states in r²SCAN, and a calculation can end in one that is up to 0.1 eV per atom above the lowest, with another gap and another ranking of the magnetic orders. In our tests, r²SCAN's volumes for metals with moments on uranium, plutonium or americium ran from 6% too small to 15% too large.", "The ground state's moments on neptunium are the spins alone, without the orbital moments that spin–orbit coupling brings. The real moments on neptunium, and their order, may be quite different, and in many such metals they vanish.", "DFT can miss strong correlation in the 5f bands of neptunium, so the real states at the Fermi level may be quite different.", "r²SCAN can give a metal moments that are too large, or that the real one lacks, and can choose the wrong order."], "caution": "Some of these results are doubtful; see the notes after them.", "structure": {"cell": {"a": 4.099, "b": 16.67, "c": 4.169}, "sites": [["Np", "4c", 0, 0.1091, 0.25], ["Co", "4c", 0, 0.3202, 0.25], ["Ge", "4c", 0, 0.4565, 0.25], ["Ge", "4c", 0, 0.7491, 0.25]], "relaxed_in": "r²SCAN", "starting_structure": "a calculated one from the Open Quantum Materials Database"}, "values": {"sites": {"Np": {"Vzz_1e21_V_per_m2": null}, "Co": {"Vzz_1e21_V_per_m2": -0.64, "asymmetry": 0.23, "Vzz_axis": "along b (towards a neighbouring Ge)", "isotope": "59Co", "quadrupole_coupling_size_MHz": 6.53, "highest_NQR_line_MHz": 1.39}, "Ge1": {"Vzz_1e21_V_per_m2": 9.02, "asymmetry": 0.11, "isotope": "73Ge", "quadrupole_coupling_size_MHz": 42.8, "highest_NQR_line_MHz": 7.12}, "Ge2": {"Vzz_1e21_V_per_m2": -7.68, "asymmetry": 0.17, "isotope": "73Ge", "quadrupole_coupling_size_MHz": 36.4, "highest_NQR_line_MHz": 6.05}}}, "ground_state": {"method": "r²SCAN", "program": "dft", "energy_above_hull_meV_per_atom": 0, "magnetic_order": "antiferromagnetic", "kind_of_order_is_decided_in_this_method": false}, "notes_on_the_results": {"notes": ["In 10²¹ V/m², Vzz comes out as +11.5 (asymmetry 0.59) at Np. That isn't given as a value, since the f shell may be partly filled, and this calculation can't be relied on for which of its orbitals are filled.", "At Co, a coarser mesh of k-points changes the gradient by 13%.", "By Löwdin's projections, Co's d orbitals hold 7.99 electrons, and dxy + dx²−y² − (dxz + dyz)/2 − dz² is −0.03, with z along the axis of Vzz. These counts move charge from anions to cations, so they compare only between sites with like neighbours, and to about 0.03 electron. A positive imbalance makes Vzz more positive, but uneven p orbitals, which aren't counted, often outweigh it.", "At Ge1 and Ge2, a coarser mesh of k-points may change the gradient by up to a quarter, or by 0.04 × 10²¹ V/m² where it is small.", "The remaining notes are on the crystal's structure and ground state.", "Relaxing the crystal in its magnetic order failed or led to another order, so its structure is not its own minimum.", "Its orders lie further apart than couplings of spins could put them, mostly by their fillings of the 5f orbitals, so the order is in doubt."]}, "run_times": {"this_property": ["r²SCAN single point with electric field gradients, 2 runs (16 atoms, spin-polarised): 1.8 min (300 k-points) and 7.0 min (660 k-points) on 16 vCPUs (Intel Xeon).", "r²SCAN single point (16 atoms, 300 k-points, spin-polarised): 39 s on 16 vCPUs (AMD EPYC).", "Together these used 2.5 vCPU-hours."]}}